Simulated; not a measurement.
{"formula": "Mg2Ag5Al3", "space_group": "C2/m", "property": "optical response and colour of a metal", "method": {"name": "r²SCAN", "program": "dft", "known_error": "In our tests on 21 metals, its reflectance near 633 nm missed the measured one by 4 percentage points in the median, but by 19 to 28 in copper, TiN and AuAl₂, and in an earlier test by 38 in VN."}, "notes": ["The spectrum is that of independent particles, without local fields or spin–orbit coupling. The free electrons' damping isn't calculated, but taken as 0.1 eV. The transitions between bands are smeared by 0.1 eV, and their lifetimes, which would smooth peaks and dips, are left out.", "A reflectance is a flat surface's at normal incidence, and the colour is that of its mirror reflection in daylight. They and ε are means over polarisations. The film is free-standing and has that mean ε, and the sunlight is AM1.5G. The sphere is far smaller than the wavelength, and a value for a range is a mean over photon energy. The dip is the lowest clear local minimum from 390 to 750 nm, and its place is only rough.", "r²SCAN puts the filled d bands of Ag too high, so any transitions from them begin too low, in a true metal by some tenths of an eV.", "The lowest plasmon is taken as the first energy at which ε₁ rises through zero with an ε₂ under 2, or under 5 if that zero is sharp. The strongest peak of energy loss can lie far higher. Over 8 eV ε₁ often grazes zero, so the plasmon can be many eV wide, and another zero could have counted. Its energy hasn't been tested against measurement."], "values": {"unscreened_plasma_energy_of_free_electrons_eV": 6.15, "least_unscreened_plasma_energy_over_polarisations_eV": 5.39, "polarisation_of_plasmon_and_onset": "in the direction in which the crystal conducts best", "lowest_plasmon_eV": 11.61, "interband_onset_eV": null, "reflectance_percent": {"450 nm": 71, "550 nm": 69, "633 nm": 68, "650 nm": 68}, "permittivity_at_633_nm": {"ε1": -13, "ε2": 25}, "dip_in_reflectance": {"wavelength_nm": 650, "reflectance_percent": 68}, "interband_ε2": {"0.5 eV": 62, "0.75 eV": 56, "1 eV": 38, "1.25 eV": 30, "1.5 eV": 29, "2 eV": 24, "3 eV": 10, "5 eV": 2.6}, "plasmonic_quality_−ε1/ε2_at_633_nm": 0.52, "colour_CIELAB": {"L*": 87, "a*": 0, "b*": -1, "C*": 1}, "sunlight_absorbed_by_an_opaque_piece_percent": 27, "daylight_through_a_10_nm_film_percent": 18, "width_of_hyperbolic_range_eV": 0.0, "absorption_of_a_small_sphere_in_water_um2_per_um3": {"400 to 700 nm": 12, "700 to 1350 nm": 3.7}, "mean_interband_ε2_from_800_to_2500_nm": 41}, "structure": {"cell": {"a": 9.657, "b": 4.4, "c": 8.469, "beta": 90.71}, "sites": [["Mg", "4i", 0.4519, 0, 0.7793], ["Ag", "2a", 0, 0, 0], ["Ag", "4i", 0.1679, 0, 0.7478], ["Ag", "4i", 0.3391, 0, 0.4649], ["Al", "2c", 0, 0, 0.5], ["Al", "4i", 0.2622, 0, 0.0962]], "relaxed_in": "r²SCAN", "starting_structure": "a calculated one from the Alexandria database"}, "ground_state": {"method": "r²SCAN", "program": "dft", "energy_above_hull_meV_per_atom": 93, "magnetic_order": "none"}, "notes_on_the_results": {"notes": ["The free electrons' plasma energy is 6.15 eV (6.9 along b, 6.1 at 25° from c and 5.4 at 25° from a). The plasmon is given for light polarised in the direction in which the crystal conducts best. With the transitions between bands, the lowest plasmon lies at 11.61 eV, where that polarisation's ε₁ rises through zero and ε₂, with the free electrons' part, is 1.2.", "For light polarised in the direction in which the crystal conducts best, the ε₂ of the transitions between bands is already over 1 at 0.3 eV, the lowest energy that is looked at, so no onset is given. A clear window, in which it stays under 1 just above the plasmon, is looked for only where the plasmon lies under 5 eV.", "At 633 nm, depending on the polarisation, the reflectance runs from 66 to 71%, a contrast of 5 points.", "The absorption of a small sphere of it in water has no strong, clear peak between 0.5 and 5 eV, but rises to 201 μm² per μm³ by 5 eV. The sphere's plasmon needs ε₁ near −3.5 and a small ε₂."]}, "run_times": {"this_property": ["r²SCAN single point with independent-particle optics (10 atoms, 360 k-points, 117 bands, k·p interpolation between the k-points): 29 s on 16 vCPUs (AMD EPYC)."]}}